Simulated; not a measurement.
{"formula": "Ba2SrAs4", "space_group": "Fdd2", "property": "Bader charges", "method": {"name": "r²SCAN+rVV10, with Bader's analysis of the density", "program": "our DFT code", "known_error": "In our tests on over 100 crystals, our DFT code's and VASP's mean charges of an element differed by 0.01 e in the median, and by about 0.3 e at most, in perchlorates, where our DFT code's match a calculation with all the electrons."}, "notes": ["Sites are numbered by element in the order of the structure's list, and are given only where an element's atoms differ by 0.05 e or more.", "A Bader charge is not an oxidation state: in a salt it's usually smaller, and in an alloy it also counts how the atoms share the space.", "Our own script averages the atoms' charges, and gives any maximum of the density on a bond between two like atoms of a non-metal or metalloid to those atoms."], "caution": "The crystal's structure or ground state is in some doubt; see the notes after the results.", "values": {"mean_charges_e": {"Ba": 1.31, "Sr": 1.43, "As": -1.01}, "charges_of_unlike_sites_e": {"As1": -0.8, "As2": -1.23}, "mean_basin_volumes_Å3": {"Ba": 28.3, "Sr": 21.2, "As": 35.5}}, "structure": {"cell": {"a": 15.409, "b": 18.753, "c": 6.078}, "sites": [["Ba", "16b", -0.0008, 0.168, 0], ["Sr", "8a", 0, 0, 0.5172], ["As", "16b", 0.0819, 0, 0.0145], ["As", "16b", 0.0943, 0.3287, 0.9967]], "relaxed_in": "r²SCAN+rVV10", "starting_structure": "a calculated one, made by putting other elements into a structure from the Materials Project or the Crystallography Open Database and relaxing it with the learned potential PET-OMat"}, "ground_state": {"method": "r²SCAN+rVV10", "program": "our DFT code", "energy_above_hull_meV_per_atom": 7, "magnetic_order": "none"}, "notes_on_the_results": {"notes": ["The remaining notes are on the crystal's structure and ground state.", "At its size, the gap in r²SCAN+rVV10 is typically 20 to 40% too narrow, by our tests, and can be under half the real one."]}, "run_times": {"this_property": ["Our DFT code, r²SCAN+rVV10 single point with Bader charges (14 atoms, 96 k-points): 82 s on 4 vCPUs (AMD EPYC)."]}}